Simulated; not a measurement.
{"formula": "LiZnPO4", "space_group": "R3", "property": "elastic stiffness", "method": {"name": "r²SCAN, from the stresses under strains of about 1% with the atoms relaxed, at 0 K", "program": "dft", "known_error": "In our tests of r²SCAN on semiconductors and insulators without moments, the bulk modulus was typically 6% from the measured one (167 crystals), and the shear modulus 4%, mostly too high (57)."}, "notes": ["The constants are the independent ones, in Voigt's notation, with x along a and y in the plane of a and b.", "The first three moduli are a polycrystal's, as Hill's means of Reuss's and Voigt's bounds, and they give the sound speeds and the Debye temperature. The hydrostatic bulk modulus is a single crystal's, in the limit of zero pressure. The minimum conductivity is Cahill's estimate of what vibrations alone would carry in the same solid fully disordered, at high temperature, and isn't the crystal's.", "An elastically stable crystal can still have unstable vibrations.", "The remaining notes are on the crystal's structure and ground state.", "The gap in r²SCAN is typically 20 to 30% too narrow, by our tests."], "structure": {"cell": {"a": 13.653, "c": 9.088}, "sites": [["Li", "9b", 0.0131, 0.2062, 0], ["Li", "9b", 0.1412, 0.6874, 0.1639], ["Zn", "9b", 0.0194, 0.2131, 0.3324], ["Zn", "9b", 0.1393, 0.6814, 0.4968], ["P", "9b", 0.0124, 0.2103, 0.6667], ["P", "9b", 0.1365, 0.6799, 0.8316], ["O", "9b", 0.006, 0.3197, 0.6659], ["O", "9b", 0.0186, 0.6688, 0.834], ["O", "9b", 0.0716, 0.2035, 0.8069], ["O", "9b", 0.0765, 0.2061, 0.5285], ["O", "9b", 0.1066, 0.214, 0.1644], ["O", "9b", 0.2012, 0.741, 0.6908], ["O", "9b", 0.2043, 0.7445, 0.9692], ["O", "9b", 0.2183, 0.1097, 0.6646]], "relaxed_in": "r²SCAN", "starting_structure": "a measured one from the Crystallography Open Database"}, "values": {"bulk_modulus_GPa": 86.7, "shear_modulus_GPa": 32.0, "young_modulus_GPa": 85.5, "poisson_ratio": 0.34, "elastically_stable": true, "elastic_constants_GPa": {"C11": 127, "C12": 73.0, "C13": 51.7, "C33": 177, "C44": 28.2, "C14": 2.1, "C15": -0.8}, "density_g_per_cm3": 3.41, "hydrostatic_bulk_modulus_GPa": 86.4, "bulk_modulus_bounds_GPa": [86.4, 87.0], "shear_modulus_bounds_GPa": [30.5, 33.5], "universal_anisotropy_index": 0.5, "bulk_over_shear_modulus": 2.71, "young_moduli_along_x_y_z_GPa": [81.0, 81.0, 150], "linear_compressibilities_along_x_y_z_per_TPa": [4.18, 4.18, 3.22], "longitudinal_sound_speed_km_per_s": 6.16, "transverse_sound_speed_km_per_s": 3.07, "mean_sound_speed_km_per_s": 3.44, "debye_temperature_K": 452, "minimum_lattice_thermal_conductivity_W_per_m_K": 1.3}, "ground_state": {"method": "r²SCAN", "program": "dft", "energy_above_hull_meV_per_atom": 0, "magnetic_order": "none"}, "run_times": {"this_property": ["r²SCAN relaxation in a fixed cell for the elastic constants, 5 runs (42 atoms, 54 k-points): from 28 s (3 steps) to 2.8 min (5 steps) on 16 vCPUs, summing to 7.5 min."]}}